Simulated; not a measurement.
{"formula": "Li4AgI5", "space_group": "P3m1", "property": "Bader charges", "method": {"name": "r²SCAN+rVV10, with Bader's analysis of the density", "program": "our DFT code", "known_error": "In our tests on over 100 crystals, our DFT code's and VASP's mean charges of an element differed by 0.01 e in the median, and by about 0.3 e at most, in perchlorates, where our DFT code's match a calculation with all the electrons."}, "notes": ["Sites are numbered by element in the order of the structure's list, and are given only where an element's atoms differ by 0.05 e or more.", "A Bader charge is not an oxidation state: in a salt it's usually smaller, and in an alloy it also counts how the atoms share the space.", "Our own script averages the atoms' charges, and gives any maximum of the density on a bond between two like atoms of a non-metal or metalloid to those atoms.", "The values leave out spin–orbit coupling.", "The remaining notes are on the crystal's structure and ground state.", "r²SCAN+rVV10 puts Cu's and Ag's filled d levels too high, so such a compound's gap is typically 1 to 2 eV too narrow, and can close.", "With spin–orbit coupling a gap in r²SCAN+rVV10 is usually too narrow, so it needn't be nearer the real one than the gap without."], "values": {"mean_charges_e": {"Li": 0.89, "Ag": 0.34, "I": -0.78}, "charges_of_unlike_sites_e": {"I1": -0.89, "I2": -0.89, "I3": -0.89, "I4": -0.48, "I5": -0.48, "I6": -0.89, "I7": -0.89, "I8": -0.89, "I9": -0.75, "I10": -0.75}, "mean_basin_volumes_Å3": {"Li": 4.1, "Ag": 25.1, "I": 56.2}}, "structure": {"cell": {"a": 4.527, "c": 36.769}, "sites": [["Li", "1a", 0, 0, 0], ["Li", "1a", 0, 0, 0.1974], ["Li", "1a", 0, 0, 0.3954], ["Li", "1a", 0, 0, 0.5934], ["Li", "1a", 0, 0, 0.7971], ["Li", "1b", "1/3", "2/3", 0.0984], ["Li", "1b", "1/3", "2/3", 0.2964], ["Li", "1b", "1/3", "2/3", 0.4944], ["Ag", "1b", "1/3", "2/3", 0.6931], ["Ag", "1b", "1/3", "2/3", 0.8961], ["I", "1a", 0, 0, 0.1224], ["I", "1a", 0, 0, 0.3205], ["I", "1a", 0, 0, 0.5185], ["I", "1a", 0, 0, 0.7221], ["I", "1a", 0, 0, 0.9251], ["I", "1b", "1/3", "2/3", 0.0235], ["I", "1b", "1/3", "2/3", 0.2214], ["I", "1b", "1/3", "2/3", 0.4195], ["I", "1b", "1/3", "2/3", 0.6167], ["I", "1b", "1/3", "2/3", 0.8196]], "relaxed_in": "r²SCAN+rVV10", "starting_structure": "a calculated one from the Alexandria database"}, "ground_state": {"method": "r²SCAN+rVV10", "program": "our DFT code", "energy_above_hull_meV_per_atom": 7, "magnetic_order": "none"}, "run_times": {"this_property": ["Our DFT code, r²SCAN+rVV10 single point with Bader charges (20 atoms, 64 k-points): 30 s on 16 vCPUs (Intel Xeon)."]}}